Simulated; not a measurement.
{"formula": "HgSiF6", "space_group": "R-3", "property": "spin–orbit splittings at the band edges", "method": {"name": "r²SCAN with spin–orbit coupling", "program": "dft", "known_error": "In our tests on 11 semiconductors with no atom heavier than tellurium, r²SCAN's split-off energies were typically 5% under the measured ones (in Carrier and Wei, arXiv:cond-mat/0403409), while its gaps are usually too narrow, and its spin splittings have had only one test against measurement (Sakano et al., arXiv:1205.3005)."}, "notes": ["The bands, and so the gap, were made self-consistent with spin–orbit coupling, with no atom moved.", "The crystal has an inversion, which with time reversal keeps every level twofold, so no band's spins are split.", "Coordinates of k are in the reciprocal axes of the conventional cell.", "The remaining notes are on the crystal's structure and ground state.", "The gap of a halide in r²SCAN is typically 25 to 35% too narrow, by our tests."], "structure": {"cell": {"a": 5.008, "c": 13.777}, "sites": [["Hg", "3a", 0, 0, 0], ["Si", "3b", 0, 0, 0.5], ["F", "18f", -0.0213, 0.2652, 0.5709]], "relaxed_in": "r²SCAN", "starting_structure": "a calculated one, made by putting other elements into a structure from the Materials Project or the Crystallography Open Database and relaxing it with the learned potential PET-OMat"}, "values": {"r²SCAN_gap_without_the_coupling_eV": 3.74, "r²SCAN_gap_with_the_coupling_eV": 3.67, "valence_top_at": "zone-boundary point k = (0, 0.5, 1)", "conduction_bottom_at": "Γ", "valence_spin_splitting_meV": 0, "valence_spin_splitting_coefficient_α_eV_Å": 0, "conduction_spin_splitting_meV": 0, "conduction_spin_splitting_coefficient_α_eV_Å": 0}, "ground_state": {"method": "r²SCAN", "program": "dft", "energy_above_hull_meV_per_atom": 0, "magnetic_order": "none"}, "notes_on_the_results": {"notes": ["Without the coupling, neither edge is a threefold level that lies clear of the other bands, so no split-off energy is given."]}, "run_times": {"this_property": ["r²SCAN+SOC single point with band energies (8 atoms, 98 k-points, with a search for the band edges over many further k-points): 10 s on 16 vCPUs (Intel Xeon)."]}}